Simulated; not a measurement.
{"formula": "VO2", "space_group": "C2/m", "property": "a calculation that gave no result", "of": {"calculation": "a search for hops in a learned potential", "settings": {"ion": "O", "by": "interstitial"}}, "method": {"name": "a search for hops in a learned potential, for the crystal as relaxed in r²SCAN+U (U = 1 eV on V)", "program": "UPET 0.3.1, and the DFT code"}, "notes": ["The remaining notes are on the crystal's structure and ground state.", "A real form can lie above another if it is made at high pressure or temperature. DFT can also misrank two forms, as r²SCAN puts rutile above anatase, and hcp Co above bcc.", "r²SCAN+U can choose the wrong magnetic order, or give one to a crystal that really has none.", "A U can give moments to a compound with one d electron that really has none, as it does the metal SrVO₃, and VO₂, whose ions really pair."], "caution": "The crystal's structure or ground state is in some doubt; see the notes after the results.", "structure": {"cell": {"a": 8.878, "b": 5.993, "c": 4.458, "beta": 90.48}, "sites": [["V", "4g", 0, 0.2396, 0], ["V", "4i", 0.2582, 0, 0.4866], ["O", "4i", 0.0972, 0, 0.7979], ["O", "4i", 0.3956, 0, 0.1997], ["O", "8j", 0.149, 0.2561, 0.2984]], "relaxed_in": "r²SCAN+U (U = 1 eV on V)", "starting_structure": "a calculated one from the Materials Project"}, "ground_state": {"method": "r²SCAN+U", "program": "dft", "energy_above_hull_meV_per_atom": 9, "magnetic_order": "ferromagnetic", "kind_of_order_is_decided_in_this_method": false}, "notes_on_the_results": {"notes": ["No barrier is given for interstitial O, since the search in the learned potential failed to reach the saddle of a hop that may decide the barrier. So DFT had no sound path to calculate. The search ran in the learned potential PET-OMat, in a supercell of 72 atoms that repeats every 8.9 Å, with the crystal's lattice held. The interstitial and its saddles were then relaxed again in a cell of 288 atoms (13.4 Å), whose energies are given. The potential has no notion of charge. The interstitial can rest in several forms. Form A is at (0.04, 0.00, 0.68), with 3 V at 2.10 Å and 1 O at 1.44 Å. Form B, which is as low, is at (0.46, 0.00, 0.32), with 3 V at 2.10 Å and 1 O at 1.44 Å. Form C, which is as low, is at (0.34, 0.00, 0.09), with 3 V at 2.08 to 2.13 Å and 1 O at 1.44 Å. Form D, which is as low, is at (0.34, 0.50, 0.09), with 3 V at 2.07 to 2.14 Å and 1 O at 1.44 Å. Energies are counted from the interstitial's lowest form. The interstitial's lowest hops are one from form B to form D, of 2.45 Å, with its saddle at 1.15 eV in the smaller cell; one from form C to form C, of 2.69 Å along [1 0 −1], at 1.19 eV; one from form A to form A, of 2.65 Å, at 1.19 eV; one from form B to form B, of 2.67 Å, at 1.19 eV. A saddle that is given only for the smaller cell couldn't be followed into the larger. Of 40 candidate hops, 4 were followed to a saddle. Halfway along, and roughly relaxed by the potential in the smaller cell, one hop whose saddle wasn't reached lies at 0.08 eV. The search broke down there, so that is no result. Its band had its highest image at 22.89 eV when given up, which is no result either. Every barrier, place, length and energy here, but the perfect crystal's, comes from structures that the learned potential relaxed and DFT didn't. Fixed settings of the search for hops, unless a run says otherwise: BFGS relaxes the defect's forms to 0.015 eV/Å or for 150 steps, whichever comes first. Each hop is first relaxed halfway along, in up to 5 of the roomiest ways past the atoms in between. Only hops that may bear on a barrier, and a few more, get a band, by one of those ways. Another way gets one only if its middle lies below that band's top, so a lower way can be missed. A band starts with 5 to 9 images between its ends, and has springs of 1 eV/Å² and the improved tangent. FIRE moves it to 0.3 eV/Å or for 25 steps, and then, with its top image climbing and looser limits for the others, to 0.04 eV/Å or for 80 steps. A band that passes a resting place is split there. A top image that hasn't settled is then moved on its own, by BFGS. A hop is given up if its ends relax to other places, if over 0.12 eV/Å is left on its top image, or if an atom jumps over 2.2 Å between images. In a larger cell BFGS relaxes each form and saddle to 0.01 eV/Å or for 110 steps, with a saddle kept from moving along its band. Any band still running 120 minutes into the search is stopped, and so is any relaxation at 180 minutes. Within one search, any second potential only recalculates the energies, with no atom moved, and its figures aren't given here.", "The remaining notes are on the crystal's structure and ground state.", "The crystal lies 9 meV per atom above another structure of this formula, one from our own calculations in space group P2_1/c.", "The magnetic order is undecided, since the lowest states are too close to rank with confidence.", "The gap depends on the order: in r²SCAN+U and on the same k-points, another state, with opposed spins and no net moment, has a gap that is 0.49 eV wider."]}, "run_times": {"this_calculation": ["The learned potential PET-OMat, relaxations and nudged elastic bands for an interstitial's hops, then single points of the smaller cell in MACE-MPA-0 (73 atoms, at least 4 paths, minima and saddles relaxed again with 289 atoms): 40 min on 16 vCPUs (AMD EPYC)."]}}